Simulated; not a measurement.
{"material": "amorphous Al₆₁Zr₃₂Nb₇ oxide", "family": "amorphous high-κ oxides", "design": {"base": "Al", "second": "Nb", "second_percent": 7, "third": "Zr", "third_percent": 32, "fourth": null, "fourth_percent": 0, "nitrogen": 0}, "nominal_atomic_percent": {"Al": 22.34, "Nb": 2.56, "O": 63.37, "Zr": 11.72}, "method": "The learned potential PET-MAD-S 1.6 cooled 6 melts of about 100 atoms (starting temperature 3500 to 4000 K) at 76 to 88 K/ps, with its pressure corrected to DFT's, to 45% of their starting temperature, and then to 300 K in a few ps. r²SCAN+rVV10 then relaxed each glass's atoms and volume at 0 K. Springs kept the hot anions from pairing. So fast a quench leaves more disorder than a real glass has, and the composition may really crystallise or unmix. VASP then calculated the cells in r²SCAN+rVV10 at one k-point, without spin. A cell counts as relaxed if no force is over 0.15 eV/Å. A learned potential proposes how the ions follow a strain or a field, and directions in which it slides are pinned. That can leave one cell's modulus a fifth too high. The moduli are Voigt's averages, an upper bound. Neighbours are counted within 1.32 times the cation's usual distance to its three nearest anions, and their means are over the cations. The mean bond length averages each kind of bond's median. The formation energy is from the elements' crystals and molecules, whose runs had their own cutoff and k-meshes, with no correction. The electrons' responses are plain r²SCAN's. The spectrum is of independent electrons on a finer mesh, with the empty bands raised by HSE06's shift. Tauc's line is fitted where α is 30,000 to 200,000 per cm, and no gap is given where it ends well below the cells' lowest transitions. The index is at 633 nm, from ε∞ in a finite field, with that spectrum's dispersion.", "check_against_measurements": {"summary": "Against measurements on dense films and bulk glasses of oxides and oxynitrides, this method's mean error, and its root-mean-square error in a change, were: density 1% low and 5% (45 cases); Young's modulus 18% low and 21% (29 cases); index 1% high and 3% (34 cases); dielectric constant κ 3% low and 37% (76 cases); Tauc gap 13% low and 23% (31 cases, and 1 with no value). Over amorphous materials of all sorts, they were 1% high and 2% for 50 bond lengths, and 1% high and 13% for 53 coordination numbers. No formation energy or thermal conductivity was compared.", "properties": {"density": {"bar": "met", "least_change_taken_as_resolved": "12%"}, "Young's modulus": {"bar": "missed, with an error in a change of 21% (23% among films), against a bar of 11% and 64% for predicting no change", "least_change_taken_as_resolved": "26%"}, "refractive index": {"bar": "missed, with an error in a change of 4.1% among films, against a bar of 3.5% and 19% for predicting no change", "least_change_taken_as_resolved": "7%"}, "dielectric constant κ": {"bar": "missed, with an error in a change of 37% (45% among films), against a bar of 15% and 90% for predicting no change", "least_change_taken_as_resolved": "57%"}, "Tauc gap": {"bar": "missed, with an error in a change of 23%, against a bar of 9% and 39% for predicting no change", "least_change_taken_as_resolved": "26%"}, "mean bond length": {"bar": "missed, with an error in a change of 2.7% among films, against a bar of 2% and 22% for predicting no change", "least_change_taken_as_resolved": "4%"}, "mean coordination number": {"bar": "missed, with an error in a change of 13% (15% among films), against a bar of 10% and 69% for predicting no change", "least_change_taken_as_resolved": "17%"}}}, "known_limit": "In the comparison with measurements, five of nine films with much La or Zr had a calculated κ of 1.6 to 1.8 times the measured one, though two of LaLuO₃ had a third too little. So a rise in κ that comes from adding either may not be real.", "density_g_per_cm3": {"mean": 4.22, "standard_error": 0.074, "cells": 6}, "youngs_modulus_gpa": {"mean": 139.059, "standard_error": 7.579, "cells": 6}, "refractive_index": {"mean": 1.92, "standard_error": 0.021, "cells": 4}, "static_dielectric_constant": {"mean": 14.278, "standard_error": 0.907, "cells": 4}, "tauc_gap_ev": {"mean": 4.664, "standard_error": 0.062, "cells": 4}, "mean_coordination": {"mean": 5.348, "standard_error": 0.071, "cells": 6}, "mean_bond_length_angstrom": {"mean": 1.954, "standard_error": 0.003, "cells": 6}, "formation_energy_ev_per_atom": {"mean": -3.331, "standard_error": 0.009, "cells": 6}, "reuss_lower_bound_on_youngs_modulus_gpa": 121.458, "neighbours": {"Al": {"O": {"number": 4.726, "median_distance_angstrom": 1.82}}, "Nb": {"O": {"number": 5.667, "median_distance_angstrom": 1.979}}, "O": {"Al": {"number": 1.67, "median_distance_angstrom": 1.82}, "Nb": {"number": 0.223, "median_distance_angstrom": 1.979}, "Zr": {"number": 1.202, "median_distance_angstrom": 2.135}}, "Zr": {"O": {"number": 6.465, "median_distance_angstrom": 2.135}}}, "spectrum": {"note": "Near and below the gap it includes the defect states that so fast a quench leaves.", "photon_energy_ev": [3.7, 4.2, 4.7, 5.2, 5.7, 6.2, 6.7, 7.2, 7.7], "epsilon_2": [0.0, 0.002, 0.042, 0.272, 0.569, 1.229, 2.028, 2.664, 3.101]}, "notes_on_the_results": {"remarks": ["HSE06's highest filled and lowest empty levels at Γ, which may be a defect's, lie 4.10, 4.24, 4.71, 4.64 eV apart in the cells. It puts the six levels on each side of the gap 1.17 eV further apart, on average, than r²SCAN does.", "Tauc's line is fitted to the cells' mean r²SCAN spectrum of independent electrons, raised by that much, where α is 30,000 to 200,000 cm⁻¹. α first reaches 10,000 cm⁻¹ at 4.90 eV and 100,000 cm⁻¹ at 5.90 eV.", "The cells' own indices are 1.913, 1.864, 1.938, 1.962, and those cells' mean density is 4.224 g/cm³."]}, "run_times": ["melt and quench on the learned potential PET-MAD-S 1.6 (with VASP's single points, to correct its pressure), 6 runs (98 to 104 atoms): 6,893 to 7,285 s each on 4 vCPUs (AMD EPYC).", "r²SCAN+rVV10 relaxation in VASP, 6 runs (98 to 104 atoms): 303 to 701 s each on 16 vCPUs (AMD EPYC, Intel Xeon).", "r²SCAN response to a field in VASP, 4 runs (98 to 104 atoms): 805 to 1,572 s each on 16 vCPUs (AMD EPYC, Intel Xeon).", "r²SCAN+rVV10 force constants in VASP, 4 runs (98 to 104 atoms): 508 to 655 s each on 16 vCPUs (AMD EPYC, Intel Xeon).", "r²SCAN+rVV10 elastic constants in VASP, 6 runs (98 to 104 atoms): 632 to 1,185 s each on 16 vCPUs (AMD EPYC, Intel Xeon).", "HSE06 levels in VASP, 4 runs (98 to 104 atoms): 179 to 333 s each on 16 vCPUs (AMD EPYC, Intel Xeon).", "r²SCAN optical spectrum in VASP, 4 runs (98 to 104 atoms): 473 to 552 s each on 16 vCPUs (AMD EPYC, Intel Xeon)."]}